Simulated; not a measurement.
{"formula": "CsEuSiS4", "space_group": "P2_12_12_1", "property": "lattice thermal conductivity", "of": {"temperature_K": 600}, "method": {"name": "the phonons' Boltzmann equation with three-phonon, four-phonon and isotope scattering but none by spins, and wave-like tunnelling between branches, on forces from r²SCAN+rVV10", "program": "The DFT code, phono3py 4.13 and FourPhonon 1.3, with our own scripts for the force constants", "known_error": "In our test of r²SCAN near 300 K on 7 crystals with such strongly damped phonons, it was typically a factor of 1.4 from the measured value, and mostly too low. None of those was a metal or a magnet, or held hydrogen."}, "notes": ["The conductivity is a mean over directions, for the perfect lattice as it is at 0 K, whether or not that survives to this temperature.", "The force constants were fitted to the forces in 70 randomly displaced supercells, without the long-range forces of Born charges, for which the crystal's gap in r²SCAN+rVV10 is too narrow.", "The forces are those of the ferromagnetic state that was calculated, at 0 K. Heat that the spins carry is left out, and so is their scattering of phonons. That scattering would lower the lattice's part, above all where the spins are disordered. In our test at 300 K, MnF₂, MnO and MnTe, and NiO and Fe₂O₃ with a U, came out at 0.7 to 1.4 times their measured conductivities, but Cr₂O₃ at 3.4 times.", "The strongest bonds set the cubic forces' share, which says little of a loosely held atom.", "The carriers' medians are weighted by the heat that each mode carries, and that of the free path needn't be the product of the other two. These medians follow whichever modes still carry the heat, so more scattering can raise them.", "The carriers' speed along a direction is only its part that way, and the figures that name no direction are of the mean.", "Branches are counted from the lowest at each wavevector.", "The phonons' mesh has 189 wavevectors, and a listed mode's share of the heat is that of all its equivalent wavevectors together. The modes nearest Γ also stand for the longer waves that the mesh misses, so their shares, and those of the lowest frequencies, depend on the mesh. The four-phonon rates are sampled at random, so the lifetime and share of a mode that is scattered mostly that way can be far off.", "Tunnelling between branches is in the conductivity, and is left out of the shares of the heat and of the medians.", "An element's sites are numbered in the order in which the structure lists them.", "The heat capacity and the diffusivity too are the vibrations' alone.", "Wavevectors q are in the reciprocal axes of the conventional cell.", "The remaining notes are on the crystal's structure and ground state.", "r²SCAN puts Eu's filled 4f levels too high, which narrows the gap of a compound of divalent Eu or closes it, and its volume can be 5% too small. It also binds trivalent Eu too weakly, by about 0.6 eV for each Eu atom beyond its usual error, in our test against measurement.", "Beside the open 4f shell of trivalent Ce, Eu or Yb, the gap in r²SCAN+rVV10 usually opens at the 4f levels, and was 4 to 8 times too narrow in our tests on five oxides.", "r²SCAN+rVV10 can choose the wrong magnetic order, or give one to a crystal that really has none."], "caution": "Some of these results are doubtful; see the notes after them.", "structure": {"cell": {"a": 6.466, "b": 6.761, "c": 17.56}, "sites": [["Cs", "4a", -0.0094, 0.0098, 0.0324], ["Eu", "4a", 0.2118, 0.529, 0.7254], ["Si", "4a", 0.2152, 0.0192, 0.3357], ["S", "4a", 0.0432, 0.5169, 0.0915], ["S", "4a", 0.0674, 0.7514, 0.8569], ["S", "4a", 0.1116, 0.2467, 0.8468], ["S", "4a", 0.113, 0.0689, 0.2223]], "relaxed_in": "r²SCAN+rVV10", "starting_structure": "a measured one from the Crystallography Open Database"}, "values": {"conductivity_W_per_m_K": 0.5, "conductivity_by_axis_W_per_m_K": {"a": 0.5, "b": 0.68, "c": 0.32}, "isotopically_pure_conductivity_W_per_m_K": 0.5, "conductivity_in_100_nm_grains_W_per_m_K": 0.45, "conductivity_by_axis_within_one_100_nm_grain_W_per_m_K": {"a": 0.45, "b": 0.61, "c": 0.28}, "frequency_below_which_heat_is_carried_in_100_nm_grains_cm-1": {"50%": 32, "90%": 61}, "percent_of_heat_by_the_lowest_three_branches_in_100_nm_grains": 44, "lattice_thermal_diffusivity_mm2_per_s": 0.34, "isochoric_heat_capacity_MJ_per_m3_K": 1.46, "heat_carriers": {"median_free_path_nm": 8.5, "median_speed_km_per_s": 1.6, "median_lifetime_ps": 4.9, "percent_of_heat_capacity_that_carries_half_the_heat": 0.75}, "heat_carriers_along_the_best_direction": {"median_speed_km_per_s": 1.3, "median_lifetime_ps": 4.8, "percent_of_heat_capacity_that_carries_half_the_heat": 0.56}, "heat_carriers_along_the_worst_direction": {"median_speed_km_per_s": 1.2, "median_lifetime_ps": 8.0, "percent_of_heat_capacity_that_carries_half_the_heat": 0.22}, "frequency_below_which_heat_is_carried_cm-1": {"50%": 30, "90%": 58}, "percent_of_heat_by_frequency_cm-1": {"0 to 20": 21, "20 to 30": 27, "30 to 40": 17, "40 to 50": 14, "50 to 60": 11, "60 to 70": 2, "70 to 80": 2, "80 to 90": 1, "over 90": 5}, "percent_of_heat_by_branch": {"1": 15, "2": 20, "3": 13, "4": 5, "5": 14, "6": 5, "7 to 84": 28}, "modes_that_carry_the_most_heat": [{"branch": 3, "at": "q = (0, 1/7, 0)", "equivalent_wavevectors": 2, "frequency_cm-1": 25, "speed_km_per_s": 3.3, "lifetime_ps": 11, "percent_of_heat": 4.0}, {"branch": 5, "at": "q = (0, 1/7, 1/3)", "equivalent_wavevectors": 4, "frequency_cm-1": 31, "speed_km_per_s": 2.7, "lifetime_ps": 8.8, "percent_of_heat": 3.3}, {"branch": 2, "at": "q = (0, 1/7, 1/3)", "equivalent_wavevectors": 4, "frequency_cm-1": 20, "speed_km_per_s": 2.0, "lifetime_ps": 14, "percent_of_heat": 2.7}, {"branch": 2, "at": "q = (1/9, 0, 0)", "equivalent_wavevectors": 2, "frequency_cm-1": 11, "speed_km_per_s": 1.9, "lifetime_ps": 31, "percent_of_heat": 2.7}, {"branch": 3, "at": "q = (1/9, 1/7, 0)", "equivalent_wavevectors": 4, "frequency_cm-1": 29, "speed_km_per_s": 2.7, "lifetime_ps": 7.1, "percent_of_heat": 2.5}, {"branch": 5, "at": "q = (1/9, 1/7, 1/3)", "equivalent_wavevectors": 8, "frequency_cm-1": 34, "speed_km_per_s": 2.4, "lifetime_ps": 4.9, "percent_of_heat": 2.5}, {"branch": 2, "at": "q = (1/9, 1/7, 1/3)", "equivalent_wavevectors": 8, "frequency_cm-1": 22, "speed_km_per_s": 1.8, "lifetime_ps": 8.1, "percent_of_heat": 2.5}, {"branch": 3, "at": "q = (1/9, 0, 0)", "equivalent_wavevectors": 2, "frequency_cm-1": 18, "speed_km_per_s": 2.6, "lifetime_ps": 14, "percent_of_heat": 2.3}], "heat_capacity_weighted_anharmonic_linewidth_percent_of_frequency": 5.3, "cubic_forces_at_classical_thermal_displacements_percent_of_harmonic": 28, "four_phonon_percent_of_heat_carrying_phonons_scattering": 17, "tunnelling_percent_of_conductivity": 25}, "ground_state": {"method": "r²SCAN+rVV10", "program": "dft", "energy_above_hull_meV_per_atom": 0, "magnetic_order": "ferromagnetic", "kind_of_order_is_decided_in_this_method": false}, "notes_on_the_results": {"notes": ["The conductivity would be 17% higher without four-phonon scattering, and 1% lower in the relaxation-time approximation.", "Our own correction for the longest sound waves, which phono3py's mesh samples poorly, gives 12% of the conductivity.", "The grains' walls are taken to scatter every phonon. The conductivity in grains includes 0.12 W/(m K) of tunnelling, which was calculated again with the walls' scattering added to the modes' widths. The values by axis within one grain include tunnelling.", "Tunnelling isn't calculated again for the mean values without four-phonon scattering and with one isotope of each element, but is held at 0.12 W/(m K).", "By the fitted force constants, the lowest optical mode at Γ is 21 cm⁻¹, moving the atoms mostly along a, with 51% of its kinetic energy on Eu and 40% on S (10% on S4 and 10% on S1); and the lowest mode of the waves that double the cell, at q = (0, 0, 1/2), is 13 cm⁻¹, moving the atoms mostly along a, with 38% of its kinetic energy on Eu, 31% on S and 25% on Cs. Under 40 cm⁻¹ the fit can be off by tens of cm⁻¹, and can hide a weak instability. A mode can be low because its atoms are heavy, so these shares needn't show which atom is held most loosely.", "At 600 K its phonons are strongly damped. Heat then also shifts their frequencies, which is left out, and can change the value by a third or more.", "A separate calculation of its harmonic spectrum, by frozen waves, found no imaginary mode at its own wavevectors.", "The remaining notes are on the crystal's structure and ground state.", "Learned potentials relaxed some other structures of this formula and put them higher, and DFT didn't calculate them, so one may still be lower.", "Its Eu has a moment of about 6 μB, which marks it as trivalent, or nearly so. The real trivalent ion has no moment in its ground state, since its orbital moment, which is left out here, cancels its spin. r²SCAN+rVV10 also puts its one empty majority-spin 4f level at or just above the Fermi level, which closes any real gap or makes it far too narrow.", "The magnetic order is undecided, since the lowest states are too close to rank with confidence."]}, "run_times": {"this_property": ["Drawing of randomly displaced supercells: 3 s on 4 vCPUs (Intel Xeon).", "r²SCAN+rVV10 single point, 74 runs (spin-polarised): from 95 s (84 atoms, 12 k-points) to 7.8 min (140 atoms, 20 k-points) on 16 vCPUs (AMD EPYC), summing to 4.2 h.", "phono3py and FourPhonon, phonon Boltzmann transport with three-phonon scattering and randomly sampled four-phonon processes, after a fit of force constants to given forces (28 atoms, 189 three-phonon q-points): 8.3 min on 16 vCPUs (AMD EPYC).", "Together these used 69 vCPU-hours."]}}